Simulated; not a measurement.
{"series": "Loss of NMe2 from M(NMe2)3(NEtMe) as a radical, in the gas", "what_changes": "the central atom, M", "about": "These values are gathered from the members' own records, and the series may have further members that aren't given here. A pair of members is compared in the methods that have both. The methods disagree on it if two put it in opposite orders, each by more than any stated margin, and it's otherwise too close to tell if one is within that margin. Signs are counted likewise. A percentage is null where the mean size is within the margin. Agreement between methods doesn't show that they're right.", "quantities": [{"quantity": "the reaction's enthalpy at 298 K, in kJ/mol", "methods_and_checks": [{"for": ["Zr(NMe2)3(NEtMe)", "Hf(NMe2)3(NEtMe)"], "about": "Single points, in Gaussian bases, on PBE0-D3(BJ) structures, with shared vibrational and spin–orbit terms. CCSD(T) is in a triple-zeta basis, with MP2's correction to quadruple zeta. A member may never have been made. The check that follows covers only the members that are marked as within it. On 30 measured transition metals' bond enthalpies (nearly all to F, Cl or methyl, and none of them to Zr or Hf), ωB97M-V is off by a mean of 18 kJ/mol (4.8%), and passes the marks that were set beforehand."}, {"for": ["Si(NMe2)3(NEtMe)"], "about": "Single points, in Gaussian bases, on PBE0-D3(BJ) structures, with shared vibrational and spin–orbit terms. CCSD(T) is in a triple-zeta basis, with MP2's correction to quadruple zeta. A member may never have been made. The check that follows covers only the members that are marked as within it. On 36 measured main-group bond enthalpies (nearly all to H, halogens or alkyls, and none of them to Ga or In), ωB97M-V is off by a mean of 10 kJ/mol (3.1%), and passes the marks that were set beforehand."}], "members": [{"member": "Zr(NMe2)3(NEtMe)", "ωB97M-V": 373.3, "PBE0-D3(BJ)": 355.0, "r²SCAN-D4": 344.4, "ωB97M(2)": 375.6, "CCSD(T)": 374.9}, {"member": "Hf(NMe2)3(NEtMe)", "ωB97M-V": 399.3, "PBE0-D3(BJ)": 377.8, "r²SCAN-D4": 366.8, "ωB97M(2)": 402.7}, {"member": "Si(NMe2)3(NEtMe)", "ωB97M-V": 424.2, "PBE0-D3(BJ)": 391.8, "r²SCAN-D4": 374.3, "ωB97M(2)": 421.8, "CCSD(T)": 418.6}], "agreement": {"margin": 4.0, "all methods": {"on_each_member's_sign": {"agree": 3, "disagree": 0}, "on_each_pair's_order": {"agree": 3, "disagree": 0}}, "PBE0-D3(BJ) against ωB97M-V": {"on_each_member's_sign": {"agree": 3, "disagree": 0}, "on_each_pair's_order": {"agree": 3, "disagree": 0}, "mean_difference": -24.1, "mean_absolute_difference_as_percent_of_the_mean_size": 6.0, "mean_absolute_difference_in_changes_between_members_as_percent_of_their_mean_size": 27.7}, "r²SCAN-D4 against ωB97M-V": {"on_each_member's_sign": {"agree": 3, "disagree": 0}, "on_each_pair's_order": {"agree": 3, "disagree": 0}, "mean_difference": -37.1, "mean_absolute_difference_as_percent_of_the_mean_size": 9.3, "mean_absolute_difference_in_changes_between_members_as_percent_of_their_mean_size": 41.3}, "ωB97M(2) against ωB97M-V": {"on_each_member's_sign": {"agree": 3, "disagree": 0}, "on_each_pair's_order": {"agree": 3, "disagree": 0}, "mean_difference": 1.1, "mean_absolute_difference_as_percent_of_the_mean_size": 0.7, "mean_absolute_difference_in_changes_between_members_as_percent_of_their_mean_size": 11.4}, "CCSD(T) against ωB97M-V": {"on_each_member's_sign": {"agree": 2, "disagree": 0}, "on_each_pair's_order": {"agree": 1, "disagree": 0}, "mean_difference": -2.0, "mean_absolute_difference_as_percent_of_the_mean_size": 0.9, "mean_absolute_difference_in_changes_between_members_as_percent_of_their_mean_size": 14.1}}}, {"quantity": "the length of the bond that breaks, in Å", "methods_and_checks": ["Relaxed in PBE0-D3(BJ), in the DFT code. On 33 measured gas-phase bond lengths, PBE0-D3(BJ) is off by a mean of 0.009 Å (0.5%), and passes the marks that were set beforehand."], "members": [{"member": "Zr(NMe2)3(NEtMe)", "PBE0-D3(BJ)": 2.057}, {"member": "Hf(NMe2)3(NEtMe)", "PBE0-D3(BJ)": 2.042}, {"member": "Si(NMe2)3(NEtMe)", "PBE0-D3(BJ)": 1.721}]}]}